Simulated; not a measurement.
{"formula": "CsBiSeS", "space_group": "R3m", "property": "refractive index and optical absorption", "method": {"name": "r²SCAN+rVV10 by independent particles, moved to HSE06's gap, without excitons, local fields, phonons or spin–orbit coupling", "program": "dft", "known_error": "In our tests on 54 crystals with direct gaps over 1.2 eV, it missed the refractive index measured below the gap by 3% on average, while Abbe numbers were about a quarter too high, and absorption near the edge was often only half the measured."}, "notes": ["If p, d or f levels of Bi form a band edge, spin–orbit coupling mixes them, which can brighten a weak or forbidden transition, though not one that parity forbids, and can shrink the spread between polarisations.", "The onsets share the error of HSE06's gap. In our tests on 56 compounds of Tl, Pb or Bi, HSE06 without spin–orbit coupling missed the measured gap by 0.5 eV on average, and was usually too wide.", "Coordinates of k are in the reciprocal axes of the conventional cell.", "The remaining notes are on the crystal's structure and ground state.", "Without spin–orbit coupling, the gap in r²SCAN+rVV10 of a compound of Pb, Bi or Po can be far wider than the real one, as it is in PbTe and Bi₂Te₃.", "With spin–orbit coupling a gap in r²SCAN+rVV10 is usually too narrow, so it needn't be nearer the real one than the gap without."], "caution": "Some of these results are doubtful; see the notes after them.", "structure": {"cell": {"a": 4.21, "c": 24.851}, "sites": [["Cs", "3a", 0, 0, 0], ["Bi", "3a", 0, 0, 0.1622], ["Se", "3a", 0, 0, 0.5625], ["S", "3a", 0, 0, 0.7671]], "relaxed_in": "r²SCAN+rVV10", "starting_structure": "a calculated one from the Alexandria database"}, "values": {"refractive_index_at_long_wavelengths": 2.83, "electronic_permittivity": 8.01, "refractive_index_at_589_nm": 3.24, "refractive_index_at_589_nm_by_polarisation": {"across c": 3.34, "along c": 3.02}, "birefringence_at_long_wavelengths": 0.193, "birefringence_at_589_nm": 0.321, "abbe_number": null, "onset_of_direct_absorption_at_1_per_μm_eV": 2.46, "onset_above_band_gap_eV": 0.66, "onset_of_direct_absorption_at_10_per_μm_eV": 2.71, "direct_absorption_at_589_nm_per_μm": 0, "efficiency_of_an_ideal_solar_cell_0.5_μm_thick_by_direct_absorption_percent": 11.3}, "ground_state": {"method": "r²SCAN+rVV10", "program": "dft", "energy_above_hull_meV_per_atom": 15, "magnetic_order": "none"}, "notes_on_the_results": {"notes": ["Every transition is moved up by 0.35 eV, which makes the least direct gap 2.14 eV, as in HSE06. The band gap in HSE06 is 1.80 eV, and without phonons nothing is absorbed between the two.", "The transition across r²SCAN+rVV10's least direct gap, at the zone-boundary point k = (0, 0, 1.5), is weak: its Kane energy 2|p|²/m is 0.48 eV, as a mean over polarisations (0.00 across c and 1.4 along c). The first transition at that point whose mean Kane energy is 1 eV or more lies 0.35 eV higher.", "Direct absorption that is under 1 per μm, but can still matter in a thick piece, begins at the least direct gap of 2.14 eV.", "Some polarisation reaches 1 per μm at 2.23 eV, and at 2.48 eV all of them do, a spread of 0.26 eV. By axis, it is first reached at 2.48 eV across c and 2.23 eV along c.", "Up to 9 eV, the mean ε₂, smoothed by 0.1 eV, has peaks of 20 at 4.0 eV, 16 at 5.0 eV, 3.6 at 6.1 eV and 2.8 at 7.6 eV.", "The mean index rises by 0.5435 from 656 to 486 nm, for an Abbe number of 4.1, which doesn't count, since the crystal absorbs at or near those wavelengths.", "Sunlight (AM1.5G) offers 19.7 mA/cm² above the band gap of 1.80 eV, of which a film 500 nm thick on a mirror, with no reflection at its front, absorbs 8.3 by direct transitions. With only the radiative loss of a perfect absorber with that gap, a film's efficiency would be 11.3%. With so indirect a gap a real film also absorbs with a phonon's help, as silicon does, and could be far more efficient.", "Spin–orbit coupling, which is left out, narrows the least direct gap by 0.54 eV, and may move the onsets by as much. The absorption at 589 nm could then be much stronger. A solar cell's efficiency could be far from this one."]}, "run_times": {"this_property": ["HSE06 single point with band energies (4 atoms, 196 k-points, bands at 2 k-points): 54 s on 16 vCPUs (Intel Xeon).", "r²SCAN+rVV10 single point with independent-particle optics (4 atoms, 196 k-points, 46 bands, k·p interpolation between the k-points): 40 s on 4 vCPUs (Intel Xeon).", "r²SCAN+rVV10 single point with independent-particle optics (4 atoms, 196 k-points, 1 k-point for the optics, 9 empty bands): 30 s on 4 vCPUs (Intel Xeon).", "Together these used 19 vCPU-minutes."]}}